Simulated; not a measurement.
{"property": "capture of carriers at a defect's level", "host": "silicon", "formula": "Si", "space_group": "Fd-3m", "defect": "In on a site of Si next to an interstitial Ni", "symbol": "In_Si–Ni_i", "level": "(0/-1)", "method": "Every value is calculated by DFT, and not measured, in our plane-wave PAW DFT code. Each is under its method's name: the screened hybrid HSE06; DD-r²SCAN, which is r²SCAN with a share of 1/ε∞ = 0.089 of unscreened exact exchange; the middle-range hybrid HISS; or plain r²SCAN, whose gap is too narrow. The cell has 216 sites, on r²SCAN's lattice, with a shifted 2×2×2 k-mesh and smooth cutoffs centred on 360 eV (HSE06 and HISS) and 480 eV (DD-r²SCAN and r²SCAN). Each charge's start came from a search of many sites, shapes and spins in r²SCAN and HSE06, on an earlier build. HSE06 relaxed those starts. To find two states that a downhill path joins, one charge's structure is then given the other charge and relaxed. Each method relaxed both states at those spins, and followed each along the line through the minima, with closed shells kept unpolarised. Lower electronic states were searched for at both minima's structures, and not at the other points. The points take a looser SCF tolerance than the default, which moved a test's energy by under 0.2 meV. Where the carrier leaves its orbital on the defect, the difference of the two curves is extended as a straight line. Levels have Kumagai and Oba's correction (Phys. Rev. B 89, 195205), and count from that method's own band edges. Cross-sections follow Alkauskas, Yan and Van de Walle (Phys. Rev. B 90, 075202), on each method's anharmonic curves. All take HSE06's electron–phonon coupling with the bands within 26 meV of the edge, uncorrected for the cell's charge, and a point charge's Sommerfeld factor at HSE06's harmonic mean mass. That analysis is by our own code. There is no spin–orbit coupling, dispersion term, vibrational entropy or narrowing of the gap by vibrations.", "lab_check": {"result": "This kind missed most of the marks that were set before it was compared with measurements. Only its levels passed. The figures are HSE06's, mostly for Si, Ge and GaN, and no gate oxide or silicon nitride was checked.", "levels": "Passed in HSE06 and DD-r²SCAN, and missed in the other two. 55 of 57 were found, and missed by 0.13 eV on average (10% of the gap), and by up to 0.67. DD-r²SCAN's missed by 0.13, HISS's by 0.18 and r²SCAN's by 0.28. Differences within a host missed by 0.14 eV, which is 90% of their mean size, though those over 0.2 eV had the right sign in 93% of pairs. The only three in oxides (Ga₂O₃ and ZnO) were all about 0.4 eV too shallow (34 to 71% of their depth). HSE06's gaps of GaN and AlN are 8% too narrow, and the other hybrids' 5 to 16% too wide. Oxides' gaps may be further off.", "relaxation_energies": "Missed. 20 were too large by 0.17 eV on average (53% of the measured mean), as an offset and not a factor, and the other hybrids' were larger still. In GaN about 0.07 eV of that comes from how the measured ones are defined. Changes within a host were good to 28%, and those over 0.1 eV had the right sign in 96% of pairs. Ten phonon energies were 37% too low, largely as they leave out the ions beyond the cell.", "light": "Missed. All 16 energies were too low, by 0.45 eV on average (17%; DD-r²SCAN's missed by 12% and HISS's by 11%) and by up to 1.3 in ZnO, though changes over 0.2 eV within a host all had the right sign. Ten widths in GaN were within 11% on average, but their order was unreliable.", "cross_sections": "Missed badly. 30 of 44 got a value. The 16 that release under three times their relaxation energy were off by a median factor of 10, and by up to 10⁵. The other 14 were off by a median factor of about 6,000, and by up to 10¹⁰ or more, nearly all too low, as were all 7 at attractive centres.", "barriers": "Missed. The cross-sections' own had a value for only 11, which missed by 0.02 eV on average, or as much as their size. Of the 16 classical barriers on the curves, 8 were under 0.1 eV, and the rest were 0.12 to 2.3 eV. So a high barrier or a small cross-section here doesn't show that the real capture is slow."}, "known_error": "A random sample, of 69 levels of 25 defects, was repeated in HSE06 in a cell about twice as large, at one k-point. In gaps over 2 eV the levels moved by 0.3% of the gap on average, the relaxation energies by 1.5% of their mean and the barriers by 5% of theirs. In narrower gaps those were 1.3%, 7% and 27%, the last mostly in a few cases. Cross-sections typically moved under twofold, but at worst by over 10⁵ (in Ge). By the later, fuller set of those repeats, about one in nine distances between the minima, and one in seven Huang–Rhys factors, moved by 10% or more. Searching 26 crossings in all coordinates changed their barriers by about 20% of their mean, and lowered 5 by over 0.1 eV. In a small cell, VASP's HSE06 repeated 172 sums of the two relaxation energies to 0.3% of their mean in the wider gaps, and to 0.5% in the narrower. In one more it ended in another electronic state, and was 55% higher. A barrier that rests on an extended curve is rough. Searching 61 defects again, with three times the random moves, found a lower state at 7 of their 183 stable charges (4%).", "definitions": "Q is the mass-weighted distance along the straight line from the higher charge's minimum (x = 0) to the lower's (x = 1). A charge's relaxation energy is its energy at the other's structure above its own minimum. Its phonon energy is from the cell's curvature along Q about that minimum, and its Huang–Rhys factor counts the phonons in its relaxation. A barrier on the curves is the least classical energy at which the two states meet, with the carrier at its band's edge. Tunnelling or a crossing off the line can make a real activation energy far lower, and a repulsive centre's field adds to it. Marcus's is (released − λ)²/4λ, for the mean relaxation energy λ, where the two are within twofold. A capture is inverted if it releases more than the final charge's relaxation energy. Light's energies are vertical ones, between the level and that band's edge. They're given where they lie in the gap and both charges keep the carrier on the defect, and don't show that it glows. A width is at half height, for a Gaussian. It takes one vibration along the line for all those in the cell, and so is narrower than they would give wherever soft and stiff ones both take part. A cross-section is for direct capture by many phonons alone, into one final structure, and is the coefficient over √(3kT/m), with the density-of-states mass. It leaves out capture through excited or hydrogen-like states, other vibrations, Auger capture and light, so a real one can be far larger. The carrier is taken to be in its band, though many oxides trap holes by themselves. A host's atom between the sites, with an empty site beside it, has sometimes just swung aside by about 1 Å, with its bonds whole. A small v is a vacancy.", "notes_with_values_in_HSE06_unless_they_name_another_method": ["Some of these results are doubtful; see the notes after them."], "band_gap_eV": {"HSE06": 1.14, "DD-r²SCAN": 1.15, "HISS": 1.42, "r²SCAN": 0.77}, "level_above_valence_band_eV": {"HSE06": 0.79, "DD-r²SCAN": 0.72, "HISS": 1.04, "r²SCAN": 0.5}, "distance_between_the_minima_u½Å": {"HSE06": 1.46, "DD-r²SCAN": 1.72, "HISS": 1.37, "r²SCAN": 2.15}, "longest_move_of_an_atom_Å": {"HSE06": 0.15, "DD-r²SCAN": 0.19, "HISS": 0.13, "r²SCAN": 0.25}, "states": [{"charge": 0, "net_spin_μB": 1, "structure_in_HSE06": "One Ni lies between the sites, with 5 Si at 2.27 to 2.37 Å and 1 In at 2.52 Å. One In lies on a 4-fold site of Si, with 4 Si at 2.48 to 2.67 Å and 1 Ni at 2.52 Å. Those two atoms are 2.52 Å apart.", "relaxation_energy_eV": {"HSE06": 0.09, "DD-r²SCAN": 0.09, "HISS": 0.11, "r²SCAN": 0.08}, "phonon_energy_meV": {"HSE06": 19, "DD-r²SCAN": 16, "HISS": 22, "r²SCAN": 13}, "Huang_Rhys_factor": {"HSE06": 4.9, "DD-r²SCAN": 5.5, "HISS": 5.1, "r²SCAN": 6.3}}, {"charge": -1, "net_spin_μB": 0, "structure_in_HSE06": "One Ni lies between the sites, with 5 Si at 2.23 to 2.38 Å and 1 In at 2.54 Å. One In lies on a 4-fold site of Si, with 4 Si at 2.47 to 2.60 Å and 1 Ni at 2.54 Å. Those two atoms are 2.54 Å apart.", "relaxation_energy_eV": {"HSE06": 0.09, "DD-r²SCAN": 0.08, "HISS": 0.11, "r²SCAN": 0.07}, "phonon_energy_meV": {"HSE06": 19, "DD-r²SCAN": 16, "HISS": 23, "r²SCAN": 12}, "Huang_Rhys_factor": {"HSE06": 4.7, "DD-r²SCAN": 5.4, "HISS": 4.8, "r²SCAN": 6.2}}], "electron_capture": {"reaction": "In_Si–Ni_i(0) + e⁻ → In_Si–Ni_i(-1)", "centre": "neutral", "energy_released_eV": {"HSE06": 0.35, "DD-r²SCAN": 0.43, "HISS": 0.38, "r²SCAN": 0.27}, "barrier_on_the_curves_eV": {"HSE06": 0.23, "DD-r²SCAN": 0.62, "HISS": 0.17, "r²SCAN": 0.26}, "Marcus's_barrier_eV": {"HSE06": 0.18, "DD-r²SCAN": 0.35, "HISS": 0.16, "r²SCAN": 0.13}, "emitted_light_eV": {"HSE06": 0.26, "DD-r²SCAN": 0.35, "HISS": 0.27, "r²SCAN": 0.2}, "its_width_at_0_K_eV": {"HSE06": 0.1, "DD-r²SCAN": 0.08, "HISS": 0.12, "r²SCAN": 0.07}, "absorbed_light_that_frees_the_carrier_eV": {"HSE06": 0.44, "DD-r²SCAN": 0.52, "HISS": 0.49, "r²SCAN": 0.35}, "doubts_on_the_cross_section": "In HSE06 the capture releases over three times its relaxation energy, where one vibration gives far too little, and other routes usually take over. With the coupling at In_Si–Ni_i(0) instead, HSE06 gives 7e-17 cm².", "direct_multiphonon_cross_section_at_300_K_cm²": {"HSE06": 8.5e-19, "DD-r²SCAN": 4.2e-22, "HISS": 2.2e-18, "r²SCAN": 1e-18}, "its_range_among_the_hybrids_in_decades": 3.7, "in_HSE06": {"coupling_eV_per_u½Å": 0.0023, "coupling_taken_at": "In_Si–Ni_i(-1)", "Sommerfeld_factor_at_300_K": 1.0, "coefficient_at_300_K_cm³_per_s": 1.8e-11, "cross_section_cm²": {"150 K": 6.3e-20, "450 K": 3.7e-18}, "its_activation_energy_near_300_K_eV": 0.1}}, "hole_capture": {"reaction": "In_Si–Ni_i(-1) + h⁺ → In_Si–Ni_i(0)", "centre": "attractive", "energy_released_eV": {"HSE06": 0.79, "DD-r²SCAN": 0.72, "HISS": 1.04, "r²SCAN": 0.5}, "barrier_rests_on_an_extended_curve_in": "HSE06, DD-r²SCAN, HISS and r²SCAN", "barrier_on_the_curves_eV": {"HSE06": 1.81, "DD-r²SCAN": "1.1 to 1.9, by where the extension begins", "HISS": "over 2.5", "r²SCAN": 0.81}, "Marcus's_barrier_eV": {"HSE06": 1.34, "DD-r²SCAN": 1.17, "HISS": 1.95, "r²SCAN": 0.59}, "emitted_light_eV": {"HSE06": 0.7, "DD-r²SCAN": 0.63, "HISS": 0.93, "r²SCAN": 0.42}, "its_width_at_0_K_eV": {"HSE06": 0.1, "DD-r²SCAN": 0.09, "HISS": 0.12, "r²SCAN": 0.07}, "absorbed_light_that_frees_the_carrier_eV": {"HSE06": 0.88, "DD-r²SCAN": 0.8, "HISS": 1.15, "r²SCAN": 0.57}, "doubts_on_the_cross_section": "In HSE06 the capture releases over three times its relaxation energy, where one vibration gives far too little, and other routes usually take over. An attractive centre often captures much faster through its hydrogen-like states.", "direct_multiphonon_cross_section_at_300_K_cm²": {"HSE06": "under 1e-24", "HISS": "under 1e-24", "r²SCAN": 2.9e-23}, "in_HSE06": {"coupling_eV_per_u½Å": 0.014, "coupling_taken_at": "In_Si–Ni_i(0)", "Sommerfeld_factor_at_300_K": 6.9}}, "agreement_between_methods": {"the_level_lies": {"in the gap's upper half": "HSE06, DD-r²SCAN, HISS and r²SCAN"}, "the_lower_barrier_on_the_curves_is": {"the electron's": "HSE06, HISS and r²SCAN"}, "the_electron's_capture_is": {"inverted": "HSE06, DD-r²SCAN, HISS and r²SCAN"}, "the_hole's_capture_is": {"inverted": "HSE06, DD-r²SCAN, HISS and r²SCAN"}, "range_of_λ_among_the_hybrids_as_percent_of_its_mean": 26}, "atoms_in_HSE06": {"orbital_that_takes_the_carrier": "By Löwdin's projections at x = 0.5 and one k-point, which can make like atoms differ, it has 37% on Ni1 (mostly d), 11% on In1 (mostly p), 8% on Si2 (mostly p), 8% on Si1 (mostly p) and 7% on Si3 (mostly p), and 7% on the half of the atoms that is furthest from the defect.", "bonds_and_near_distances_that_change_most_Å_from_0_to_-1": ["Si5–Ni1 2.370 → 2.289", "Si4–Ni1 2.370 → 2.289", "Si3–In1 2.673 → 2.600", "Si2–In1 2.673 → 2.600", "Si1–Ni1 2.271 → 2.229", "Si2–Ni1 2.348 → 2.381"], "columns": "atom | place at x = 0, in Å from the defect's middle | move to x = 1, in Å | moments at x = 0 and 1, in μB", "nearest_atoms": ["In1 | 0.32 0.32 -1.18 | 0.02 0.02 0.03 | 0.09 0.00", "Ni1 | -0.32 -0.32 1.18 | -0.10 -0.10 -0.02 | 0.48 0.00", "Si1 | -1.08 -1.08 3.18 | 0.00 0.00 0.00 | 0.05 0.00", "Si2 | -1.18 1.76 0.50 | 0.02 -0.03 -0.04 | 0.06 0.00", "Si3 | 1.76 -1.18 0.50 | -0.03 0.02 -0.04 | 0.06 0.00", "Si4 | -2.53 0.30 1.76 | 0.02 -0.01 0.01 | 0.00 0.00", "Si5 | 0.30 -2.53 1.76 | -0.01 0.02 0.01 | 0.00 0.00", "Si6 | 1.81 1.81 -2.49 | 0.00 0.00 0.00 | 0.01 0.00", "Si7 | -1.19 -1.20 -2.48 | 0.02 0.02 0.02 | 0.00 0.00"]}, "curves_in_HSE06": {"columns": "x | Q in u½Å | the cell's energy in eV above its own minimum, of In_Si–Ni_i(0) | of In_Si–Ni_i(-1). Brackets mark a point that the curve leaves out, as one charge's electrons are changing their state there or before it, and a dash one that wasn't obtained.", "points": ["-5.81 | -8.46 | 2.543 | 3.142", "-4.10 | -5.97 | 1.370 | 1.947", "-2.61 | -3.80 | 0.586 | 1.056", "-1.24 | -1.80 | 0.136 | 0.431", "0.00 | 0.00 | 0.000 | 0.090", "0.25 | 0.36 | 0.006 | 0.051", "0.50 | 0.73 | 0.023 | 0.023", "0.75 | 1.09 | 0.052 | 0.006", "1.00 | 1.46 | 0.093 | 0.000", "2.23 | 3.25 | 0.469 | 0.148", "3.45 | 5.03 | 1.138 | 0.611", "4.68 | 6.82 | (2.029) | 1.398", "6.00 | 8.74 | – | 2.579"]}, "host_crystal": {"primitive_cell_Å": ["0.0000 2.7221 -2.7221", "-2.7221 -2.7221 0.0000", "0.0000 2.7221 2.7221"], "supercell_matrix": [[-3, -6, -3], [-3, 0, 3], [-3, 0, -3]], "nearest_image_Å": 16.3, "means_over_directions_in_HSE06": {"optical_permittivity": 11.22, "static_permittivity": 11.2}, "masses_of_one_band_and_valley_in_HSE06": {"electron": {"density_of_states": 0.32, "harmonic_mean": 0.26}, "hole": {"density_of_states": 0.57, "harmonic_mean": 0.22}}}, "notes_on_the_results": {"notes_with_values_in_HSE06_unless_they_name_another_method": ["This In_Si–Ni_i(-1) lies 0.11 eV above the lowest that was found at that charge, and so is metastable. The level between the two charges' lowest states is at 0.68 eV from the valence band's edge.", "In DD-r²SCAN the range of the hole's barrier includes an extension from a point at which two orbitals seem to mix, which tends to be too high."]}, "run_times": ["HSE06 relaxation and search for lower electronic states in our DFT code, 4 runs (217 atoms): 37 to 145 s each on one H100.", "HSE06 in our DFT code: both charges' relaxations, the points of both curves, and the searches for lower electronic states (217 atoms): 450 s on one H100.", "HSE06 relaxation of the perfect supercell, and band edges in the primitive cell, in our DFT code (216 atoms): 15 s on one H200.", "HSE06 electron–phonon couplings with the band edges in our DFT code (217 atoms): 320 s on one H100.", "DD-r²SCAN in our DFT code: both charges' relaxations, the points of both curves, and the searches for lower electronic states (217 atoms): 752 s on one H100.", "DD-r²SCAN relaxation of the perfect supercell, and band edges in the primitive cell, in our DFT code (216 atoms): 21 s on one H100.", "HISS in our DFT code: both charges' relaxations, the points of both curves, and the searches for lower electronic states (217 atoms): 603 s on one H100.", "HISS relaxation of the perfect supercell, and band edges in the primitive cell, in our DFT code (216 atoms): 27 s on one H200.", "r²SCAN in our DFT code: both charges' relaxations, the points of both curves, and the searches for lower electronic states (217 atoms): 4,223 s on 32 vCPUs (AMD EPYC 9755).", "r²SCAN relaxation of the perfect supercell, and band edges in the primitive cell, in our DFT code (216 atoms): 62 s on 32 vCPUs (AMD EPYC)."]}